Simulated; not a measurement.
{"formula": "Ba5AuP", "space_group": "P2_1/m", "property": "relaxed structure and formation energy", "method": {"name": "r²SCAN+rVV10", "program": "dft", "known_error": "On layered crystals in our tests, it missed measured formation enthalpies by 0.08 eV per atom and volumes by 1.9% on average. Its competing phases and elements may have used any of our builds. Put on one zero, their energies agreed within 0.13 meV per atom in nine of ten, but about one magnetic run in fifty ended in another state."}, "notes": ["The values with spin–orbit coupling rest on a further run, with no atom moved and the spins started along c. All the others leave it out.", "The hull is built from a list of measured and predicted phases of these elements, in the same method. Most of those were relaxed by a learned potential and then loosely by DFT, which in a few left the potential's cell as it was.", "In our tests the cohesive energies of 22 transition metals missed by 0.4 eV per atom on average, and a compound carries its elements' errors in proportion.", "The states at the Fermi level are averaged over about 0.1 eV.", "A label such as Ba1 counts that element's sites, in the structure's order.", "The formation energy is relative to bcc Ba, fcc Au and black P (measured enthalpies usually start from red P or else from white P, which lies higher).", "Our list of phases has no other structure of this formula, so none was compared.", "r²SCAN+rVV10 can give a metal moments that are too large, or that the real one lacks, and can choose the wrong order."], "caution": "Some of these results are doubtful; see the notes after them.", "structure": {"cell": {"a": 8.385, "b": 4.458, "c": 18.32, "beta": 89.16}, "sites": [["Ba", "2e", 0.0398, 0.25, 0.2107], ["Ba", "2e", 0.1236, 0.25, 0.5887], ["Ba", "2e", 0.4074, 0.25, 0.8039], ["Ba", "2e", 0.6053, 0.25, 0.6002], ["Ba", "2e", 0.7822, 0.25, 0.9987], ["Au", "2e", 0.6621, 0.25, 0.3258], ["P", "2e", 0.0901, 0.25, 0.8946]], "relaxed_in": "r²SCAN+rVV10", "before_relaxation": {"source": "a calculated one from the Alexandria database", "space_group": "P2_1/m", "cell": {"a": 8.618, "b": 4.535, "c": 18.059, "beta": 90.7}, "sites": [["Ba", "2e", 0.0591, 0.25, 0.2111], ["Ba", "2e", 0.1383, 0.25, 0.5884], ["Ba", "2e", 0.3944, 0.25, 0.8028], ["Ba", "2e", 0.6201, 0.25, 0.5941], ["Ba", "2e", 0.7849, 0.25, 0.9995], ["Au", "2e", 0.6312, 0.25, 0.3353], ["P", "2e", 0.0814, 0.25, 0.8927]]}}, "values": {"formation_energy_eV_per_atom": -0.647, "energy_above_hull_meV_per_atom": 34, "cohesive_energy_eV_per_atom": 3.29, "band_gap_eV": 0.0, "states_at_fermi_level_per_eV_per_atom": 0.41, "unenhanced_sommerfeld_coefficient_mJ_per_K2_per_mol_of_atoms": 0.97, "density_g_per_cm3": 4.44, "volume_Å3_per_atom": 48.9, "magnetic_order": "ferrimagnetic", "kind_of_order_is_decided_in_this_method": true, "net_moment_μB_per_formula_unit": 0.0, "formation_energy_with_spin_orbit_eV_per_atom": -0.648, "band_gap_with_spin_orbit_eV": 0.0, "states_at_fermi_level_with_spin_orbit_per_eV_per_atom": 0.48, "dimensions_of_bonding": 2, "is_polar": false, "nearest_neighbours_Å": {"Ba–P": 3.12, "Ba–Au": 3.28}, "neighbours": {"Ba1": "2 P at 3.15 Å (90° apart) and 1 Au at 3.78 Å", "Ba2": "2 Au at 3.28 Å (86° apart) and 8 Ba at 4.05 to 4.49 Å", "Ba3": "1 P at 3.12 Å, 2 Au at 3.31 Å and 1 Ba at 4.06 Å", "Ba4": "2 Au at 3.43 Å (81° apart) and 5 Ba at 4.05 to 4.46 Å", "Ba5": "3 P (2 at 3.16 and 1 at 3.19 Å) [BaP₃, with angles of 90 and 95°]", "Au": "7 Ba at 3.28 to 3.78 Å", "P": "6 Ba at 3.12 to 3.19 Å [PBa₆ octahedron, angles 85 to 95°]"}, "lowest_mixture_of_other_formulas": [{"formula": "Ba3Au", "space_group": "P6_322", "share_of_atoms": 0.508, "formation_energy_eV_per_atom": -0.397, "structure_is_from": "our own calculations"}, {"formula": "Ba5P3", "space_group": "P6_3/mcm", "share_of_atoms": 0.381, "formation_energy_eV_per_atom": -1.191, "structure_is_by_analogy": true}, {"formula": "Ba6Au", "space_group": "Pnma", "share_of_atoms": 0.111, "formation_energy_eV_per_atom": -0.232, "structure_is_from": "Alexandria"}], "energy_above_that_mixture_meV_per_atom": 34}, "notes_on_the_results": {"notes": ["DFT reaches this structure both by itself and after a learned potential has taken the relaxation's first steps. No distortion of lower symmetry was looked for, except any that an order of spins or orbitals brings, so the crystal may be unstable against one.", "Through its 2 P, Ba1 shares an edge with 1 Ba, and corners with 8 Ba (Ba–P–Ba 88 to 179°). Through its 1 P, Ba3 shares corners with 5 Ba (Ba–P–Ba 88 to 176°). Through its 3 P, Ba5 shares edges with 3 Ba, and corners with 9 Ba (Ba–P–Ba 90 to 179°). That count leaves out Au.", "The strongest bonds, judged by their lengths, form layers, and the shortest contact between those is Ba–Ba at 4.47 Å.", "The Ba–Ba contact of 4.47 Å isn't counted as a bond, but is at most 5% longer than the bonds in Ba metal, so the crystal's bonding may well be three-dimensional after all."]}, "run_times": {"relaxation_and_ground_state": ["The learned potential PET-MAD, first guess at the structure, which DFT may not use (14 atoms): 11 s on 4 vCPUs (Intel Xeon).", "r²SCAN+rVV10 single point, 5 runs (14 atoms): from 9 s (48 k-points, light settings) to 24 s (48 k-points, spin-polarised, light settings) on 16 vCPUs (AMD EPYC), summing to 95 s.", "r²SCAN+rVV10 relaxation, 6 runs (14 atoms): from 18 s (140 k-points, 2 steps) to 74 s (56 k-points, spin-polarised, 7 steps) on 16 vCPUs (AMD EPYC), summing to 4.9 min.", "r²SCAN+rVV10 single point with band energies, 3 runs (14 atoms, 140 k-points, spin-polarised): from 61 s (bands at 15 k-points) to 86 s (bands at 131 k-points) on 16 vCPUs (AMD EPYC), summing to 3.5 min.", "r²SCAN+rVV10 single point with density of states (14 atoms, 30 k-points, 240-point k-mesh for the density of states, spin-polarised): 41 s on 16 vCPUs (AMD EPYC).", "r²SCAN+rVV10+SOC single point with density of states (14 atoms, 30 k-points, 240-point k-mesh for the density of states): 3.2 min on 16 vCPUs (Intel Xeon).", "Together these used 3.7 vCPU-hours."]}}